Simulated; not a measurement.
{"formula": "C12H10CoKN10", "space_group": "C2/c", "property": "band gap", "method": {"name": "HSE06, without phonons or spin–orbit coupling, but for the values that name the coupling", "program": "dft", "known_error": "In our tests on eight compounds of Cr, Fe, Co or Ni without moments, HSE06's gap was always wider than the measured one, by 0.5 to 2.3 eV, about as much as it lay above plain r²SCAN's."}, "notes": ["If this gap lies between the filled and the empty d levels of Co, HSE06 may overstate it, since in pyrite it sets such levels over 1 eV farther apart than GW does (Zhang and Jiang, 2021, Front. Chem. 9, 747972).", "Coordinates of k are in the reciprocal axes of the conventional cell."], "structure": {"cell": {"a": 13.161, "b": 8.715, "c": 14.898, "beta": 111.92}, "sites": [["K", "4e", 0, 0.2478, 0.25], ["Co", "4c", 0.25, 0.25, 0], ["C", "8f", 0.118, 0.3494, 0.568], ["C", "8f", 0.12, 0.2228, 0.6971], ["C", "8f", 0.1248, 0.1185, 0.6311], ["C", "8f", 0.1598, 0.273, 0.0715], ["C", "8f", 0.1665, 0.0858, 0.9291], ["C", "8f", 0.1676, 0.3961, 0.9087], ["N", "8f", 0.1077, 0.2902, 0.119], ["N", "8f", 0.1208, 0.022, 0.3871], ["N", "8f", 0.1166, 0.3649, 0.6563], ["N", "8f", 0.1208, 0.4913, 0.8541], ["N", "8f", 0.1236, 0.2004, 0.552], ["H", "8f", 0.114, 0.44, 0.5178], ["H", "8f", 0.1112, 0.467, 0.687], ["H", "8f", 0.1178, 0.2082, 0.7678], ["H", "8f", 0.1227, 0.1523, 0.4889], ["H", "8f", 0.1279, -0.0049, 0.633]], "relaxed_in": "r²SCAN+rVV10", "starting_structure": "a measured one from the Crystallography Open Database"}, "values": {"band_gap_eV": 5.86, "gap_type": "indirect", "valence_top_at": "zone-boundary point k = (1, 0, 0)", "conduction_bottom_at": "zone-boundary point k = (0.5, 0.5, −0.5)", "least_direct_gap_eV": 5.91, "least_direct_gap_at": "zone-boundary point k = (0.5, 0.5, −0.5)", "band_gap_with_spin_orbit_eV": 5.86}, "ground_state": {"method": "r²SCAN+rVV10", "program": "dft", "energy_above_hull_meV_per_atom": 200, "band_gap_eV": 4.45, "magnetic_order": "none"}, "notes_on_the_results": {"notes": ["Spin–orbit coupling doesn't change the gap in r²SCAN on this structure, and so is taken not to change HSE06's."]}, "run_times": {"this_property": ["HSE06 single point with band energies (68 atoms, 9 k-points, bands at 6 k-points): 34 s on 32 vCPUs (AMD EPYC).", "r²SCAN single point, 2 runs (68 atoms): 10 s (15 k-points) and 19 s (63 k-points) on 16 vCPUs (AMD EPYC).", "r²SCAN single point with band energies, 2 runs (68 atoms, 15 k-points): 25 s (bands at 53 k-points) and 26 s (bands at 42 k-points) on 16 vCPUs (AMD EPYC).", "r²SCAN+SOC single point with band energies (68 atoms, 15 k-points, with a search for the band edges over many further k-points): 32 s on 16 vCPUs (AMD EPYC).", "Together these used 48 vCPU-minutes.", "Of these, the runs added for a study of the band edges with spin–orbit coupling (methods run: r²SCAN, r²SCAN+SOC) used 30 vCPU-minutes.", "A calculation may also rest on runs that weren't added for it."]}}